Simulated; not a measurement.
{"formula": "YCoO3", "space_group": "Pnma", "property": "point defect", "of": {"defect": "Zr on Y's site"}, "method": {"name": "r²SCAN supercell at one k-point, searched from several starting structures in PBEsol, corrected for its size, and set against HSE06's band edges", "program": "VASP 6.6.1, with our DFT code for the band edges and the permittivity, and pydefect 0.10.1 for the correction"}, "notes": ["Charges from +1 to −1 were calculated, in a supercell of 80 atoms whose images lie 10.3 Å apart. There, at one mean-value k-point, away from Γ, VASP relaxed ten defect structures with PBEsol, and then, with r²SCAN, the best at each charge that the defect held. A relaxation stops, often at its first step in the second functional, once it is predicted to gain under 4 meV more in the first or 8 meV in the second, and that gain is counted. One that runs out of steps may have up to 50 meV left. The size correction (after Kumagai and Oba) uses a static permittivity of 16.7 to 17.5 by axis.", "Only the nearest neighbours are listed, so longer bonds may be left out. The host's Co may turn high-spin beside a defect, which wasn't sought, so lower states may have been missed. HSE06 may make the gap of a non-magnetic compound of Co far too wide, as it does pyrite's by over 1 eV, so levels may lie nearer one edge or both than is given. The edges' error also passes into the formation energies of charged states, and of those with a shallow or localised carrier.", "The remaining notes are on the crystal's structure and ground state.", "A real form can lie above another if it is made at high pressure or temperature. DFT can also misrank two forms, as r²SCAN puts rutile above anatase, and hcp Co above bcc."], "caution": "Some of these results are doubtful; see the notes after them.", "structure": {"cell": {"a": 5.413, "b": 7.358, "c": 5.131}, "sites": [["Y", "4c", 0.0697, 0.25, 0.4816], ["Co", "4a", 0, 0, 0], ["O", "4c", 0.4739, 0.25, 0.5968], ["O", "8d", 0.2, 0.5488, 0.6945]], "relaxed_in": "r²SCAN", "starting_structure": "a calculated one from the Materials Project"}, "values": {"host_band_gap_eV": 3.17, "stable_charges": [1, 0], "transition_levels": [{"charges": "+1/0", "above_valence_band_eV": null, "below_conduction_band_eV": null}], "formation_energy_with_fermi_level_at_valence_band_top_eV": {"+1": -1.34, "0": null}, "formation_energy_with_fermi_level_in_mid_gap_eV": 0.24, "growth_for_these_energies": {"chemical_potentials_from_elements_at_0_K_eV": {"Zr": -9.27, "Y": -8.05}, "in_equilibrium_with": ["solid Y₂O₃ from the Materials Project", "solid Co₃O₄ from the Materials Project", "solid Y₄Zr₃O₁₂ from the Materials Project"]}}, "ground_state": {"method": "r²SCAN", "program": "our DFT code", "energy_above_hull_meV_per_atom": 14, "magnetic_order": "none"}, "notes_on_the_results": {"notes": ["Aligned by the mean electrostatic potential, HSE06's valence-band top lies 1.65 eV below r²SCAN's, and its conduction-band bottom 0.54 eV above r²SCAN's, whose gap is 0.98 eV with the supercell's settings. Unless it is said below, a deep level stays put while those edges move, so its depth changes by that edge's shift.", "At a charge of +1, it has 8 O at 2.12 to 2.47 Å, where Y had 8 O at 2.22 to 2.55 Å.", "By these energies the crystal can't form from O₂ at 1000 K and 1 bar (−1.10 eV for O), so the growth that needs the least of that gas is taken, whether or not it is the best.", "Where Zr has a partly filled d or f shell, its levels are less sure, since r²SCAN misplaces such a shell. This method can miss carriers that trap themselves on low-spin Co in its oxides, so it may miss one on Co here, and a shallow level may in truth be deep. At a charge of −1 the extra electrons spread widely from each of the search's usual starting structures that settled in PBEsol, whose conduction band lies too low. A DX centre isn't ruled out.", "At a charge of 0 no state was found that holds the electron tightly, but it may well trap itself on Co, so that charge's energy and levels aren't settled.", "These numbers aren't settled, and are only for information. With the Fermi level at the valence-band top, the formation energy came out at 1.75 eV at a charge of 0. Counted from the valence-band top, the runs put the level (+1/0) at 3.09 eV.", "With the Fermi level less than 1.34 eV above the valence-band top its energy is below zero, so it would form until it had pushed the Fermi level back.", "The remaining notes are on the crystal's structure and ground state.", "The crystal lies 14 meV per atom above another structure of this formula, one from our own calculations in space group P2_1/m.", "At its size, the gap in r²SCAN is typically 20 to 40% too narrow, by our tests, and can be under half the real one."], "on_the_method": {"known_error": "Twenty donors' levels were 0.15 eV from measured ones on average, but the seven deeper than 0.1 eV were 0.4 off and the worst 1.4; formation energies were 0.5 eV off for Schottky and Frenkel pairs, nearly all in halides, and a like calculation of neutral oxygen vacancies was 0.8 eV off."}}, "run_times": {"this_property": ["Our DFT code, r²SCAN single point, 2 runs (20 atoms): 9 s (54 k-points) and 15 s (200 k-points) on 4 vCPUs (AMD EPYC).", "Our DFT code, HSE06 single point with band energies (20 atoms, 90 k-points, bands at 4 k-points): 3.4 min on 16 vCPUs (AMD EPYC).", "Our DFT code, r²SCAN single point with band energies (20 atoms, 96 k-points, bands at 4 k-points): 21 s on 4 vCPUs (AMD EPYC).", "Our DFT code, r²SCAN DFPT Γ-point phonons, permittivity and Born charges with their ground state (20 atoms, 120 k-points, further k-points of its own for the field's response): 3.2 min on 16 vCPUs (AMD EPYC).", "pydefect, finite-size charge corrections, 12 runs: 2 to 5 s each on 4 vCPUs (Intel Xeon), summing to 35 s.", "Its runs, timed or not, include those on the perfect crystal, and any on an element, but not those behind its hull of competing phases."]}}